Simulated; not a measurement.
{"formula": "YMgGa2", "space_group": "P4/mmm", "property": "electric field gradients and quadrupole couplings", "method": {"name": "r²SCAN", "program": "dft", "known_error": "In our tests on 74 crystals, 83 quadrupole couplings of various elements lay typically 10% from the measured ones, and within 25% four times in five, though small ones can be far off."}, "notes": ["The gradients are for atoms at rest. Vzz is the tensor's principal value of largest size. A coupling is the size of eQVzz/h, for the isotope's tabulated quadrupole moment Q (Stone, IAEA, INDC(NDS)-0833, 2021)."], "caution": "Some of these results are doubtful; see the notes after them.", "values": {"sites": {"Y": {"Vzz_1e21_V_per_m2": -2.48, "asymmetry": 0.0}, "Mg": {"Vzz_1e21_V_per_m2": 0.54, "asymmetry": 0.0, "isotope": "25Mg", "quadrupole_coupling_size_MHz": 2.58, "highest_NQR_line_MHz": 0.775}, "Ga": {"Vzz_1e21_V_per_m2": -7.54, "asymmetry": 0.99, "isotope": "69Ga", "quadrupole_coupling_size_MHz": 31.2, "highest_NQR_line_MHz": 17.9}}}, "structure": {"cell": {"a": 4.408, "c": 4.17}, "sites": [["Y", "1a", 0, 0, 0], ["Mg", "1c", 0.5, 0.5, 0], ["Ga", "2e", 0, 0.5, 0.5]], "relaxed_in": "r²SCAN", "starting_structure": "a calculated one from the Alexandria database"}, "ground_state": {"method": "r²SCAN", "program": "dft", "energy_above_hull_meV_per_atom": 80, "magnetic_order": "none"}, "notes_on_the_results": {"notes": ["By Löwdin's projections, Ga's p orbital along the axis of Vzz holds 1.02 electrons, and the two across it 0.73 each on average. These counts move charge from anions to cations, so they compare only between sites with like neighbours, and to about 0.03 electron. In our tests such counts followed large changes of a gradient, but not always those of about 10%.", "At Y and Mg, a coarser mesh of k-points may change the gradient by up to a quarter, or by 0.04 × 10²¹ V/m² where it is small.", "Where the asymmetry is near 1, Vzz's sign and axis say little."]}, "run_times": {"this_property": ["r²SCAN single point with electric field gradients (4 atoms, 12,312 k-points): 15 s on 16 vCPUs (AMD EPYC).", "r²SCAN single point with electric field gradients (4 atoms, 4,732 k-points): 23 s on 4 vCPUs (AMD EPYC).", "r²SCAN single point (4 atoms, 2,592 k-points): 19 s on 4 vCPUs (AMD EPYC).", "Together these used 6.8 vCPU-minutes."]}}